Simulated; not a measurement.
{"formula": "Cs3V2Br9", "space_group": "P6_3/mmc", "property": "effective masses", "method": {"name": "r²SCAN+U+rVV10 without spin–orbit coupling or phonons, as the bare bands' conductivity masses, averaged over each edge's carriers at 300 K", "program": "The DFT code and BoltzTraP2 26.3.1"}, "notes": ["A carrier's mass is the harmonic mean over directions.", "The distance to the next band is the least at one k-point, among the states within 0.1 eV of the edge.", "A density-of-states mass is that of one band with both spins which would hold as many carriers.", "The moments are held in their order, which a real crystal may have lost at 300 K. Another order, even of nearly the same energy, can halve or double a heavy mass.", "These masses can depend strongly on the U, and with the same U two codes differed by a quarter in one of our tests. Real carriers in such a crystal may hop as small polarons, which are left out.", "The remaining notes are on the crystal's structure and ground state.", "In our tests on five chlorides and bromides, the gap in r²SCAN with a U was up to 1.5 eV too narrow.", "r²SCAN+U+rVV10 can choose the wrong magnetic order, or give one to a crystal that really has none."], "caution": "Some of these results are doubtful; see the notes after them.", "values": {"electron_mass_mₑ": 2.1, "electron_masses_by_direction_mₑ": {"in the ab plane": 2.3, "along c": 1.8}, "electron_density_of_states_mass_mₑ": 1.2, "effective_density_of_conduction_states_at_300_K_per_cm3": 3.1e+19, "conduction_bottom_at": "Γ", "distance_to_the_next_conduction_band_of_its_spin_eV": 0.0, "distance_to_the_conduction_bottom_of_the_other_spin_eV": 1.13, "hole_mass_mₑ": 4.3, "hole_masses_by_direction_mₑ": {"in the ab plane": 4.7, "along c": 3.7}, "hole_density_of_states_mass_mₑ": 4.2, "effective_density_of_valence_states_at_300_K_per_cm3": 2.1e+20, "valence_top_at": "M", "distance_to_the_next_valence_band_of_its_spin_eV": 0.0, "distance_to_the_valence_top_of_the_other_spin_eV": 0.46}, "structure": {"cell": {"a": 7.525, "c": 18.605}, "sites": [["Cs", "2b", 0, 0, 0.25], ["Cs", "4f", "1/3", "2/3", 0.0784], ["V", "4f", "1/3", "2/3", 0.6571], ["Br", "6h", 0.511, 0.022, 0.25], ["Br", "12k", 0.1718, 0.3436, 0.5882]], "relaxed_in": "r²SCAN+U+rVV10 (U = 1 eV on V)", "starting_structure": "a guess, made by putting other elements into another crystal's structure, and relaxing or resizing it with learned potentials"}, "ground_state": {"method": "r²SCAN+U+rVV10", "program": "dft", "energy_above_hull_meV_per_atom": 0, "magnetic_order": "ferromagnetic", "kind_of_order_is_decided_in_this_method": false}, "notes_on_the_results": {"notes": ["The gap of these bands, 1.03 eV, is well under HSE06's, 2.25, but HSE06 can overstate the gaps of such compounds, so either may be the nearer.", "The remaining notes are on the crystal's structure and ground state.", "The magnetic order is undecided, since the lowest states are too close to rank with confidence.", "The gap depends on the order: in r²SCAN+U+rVV10 and on the same k-points, another state, with opposed spins and no net moment, has a gap that is 0.17 eV wider."], "on_the_method": {"known_error": "We have no test on magnets or on bands as narrow as its holes', whose masses depend strongly on the functional and the U, and whose real carriers often hop as small polarons."}}, "run_times": {"this_property": ["r²SCAN+U+rVV10 single point with band energies, 5 runs (28 atoms, 72 k-points, spin-polarised): from 19 s (bands at 14 k-points) to 8.3 min (bands at 320 k-points) on 16 vCPUs, summing to 15 min.", "BoltzTraP2, band interpolation and Boltzmann transport (28 atoms, 14 bands, 111 irreducible k-points): 4 s on 4 vCPUs (AMD EPYC).", "Together these used 3.9 vCPU-hours."]}}